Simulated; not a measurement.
{"formula": "SrRhSn", "space_group": "P4/nmm", "property": "optical response and colour of a metal", "method": {"name": "r²SCAN+rVV10", "program": "dft", "known_error": "In our tests on 21 metals, its reflectance near 633 nm missed the measured one by 4 percentage points in the median, but by 19 to 28 in copper, TiN and AuAl₂, and in an earlier test by 38 in VN."}, "notes": ["The spectrum is that of independent particles, without local fields or spin–orbit coupling. The free electrons' damping isn't calculated, but taken as 0.1 eV. The transitions between bands are smeared by 0.1 eV, and their lifetimes, which would smooth peaks and dips, are left out.", "A reflectance is a flat surface's at normal incidence, and the colour is that of its mirror reflection in daylight. They and ε are means over polarisations. The film is free-standing and has that mean ε, and the sunlight is AM1.5G. The sphere is far smaller than the wavelength, and a value for a range is a mean over photon energy. The dip is the lowest clear local minimum from 390 to 750 nm, and its place is only rough.", "The lowest plasmon is taken as the first energy at which ε₁ rises through zero with an ε₂ under 2, or under 5 if that zero is sharp. The strongest peak of energy loss can lie far higher. Over 8 eV ε₁ often grazes zero, so the plasmon can be many eV wide, and another zero could have counted. Its energy hasn't been tested against measurement."], "caution": "The crystal's structure or ground state is in some doubt; see the notes after the results.", "structure": {"origin_choice": 2, "cell": {"a": 4.523, "c": 7.453}, "sites": [["Sr", "2c", 0.25, 0.25, 0.3157], ["Rh", "2a", 0.75, 0.25, 0], ["Sn", "2c", 0.25, 0.25, 0.8089]], "relaxed_in": "r²SCAN+rVV10", "starting_structure": "a guess, made by putting other elements into a structure that a learned potential had relaxed, and scaling its cell"}, "values": {"unscreened_plasma_energy_of_free_electrons_eV": 3.37, "least_unscreened_plasma_energy_over_polarisations_eV": 3.07, "polarisation_of_plasmon_and_onset": "across c", "lowest_plasmon_eV": 11.83, "interband_onset_eV": null, "reflectance_percent": {"450 nm": 44, "550 nm": 46, "633 nm": 57, "650 nm": 57}, "permittivity_at_633_nm": {"ε1": -4.8, "ε2": 17}, "dip_in_reflectance": {"wavelength_nm": 500, "reflectance_percent": 41}, "interband_ε2": {"0.5 eV": 15, "0.75 eV": 18, "1 eV": 16, "1.25 eV": 19, "1.5 eV": 18, "2 eV": 15, "3 eV": 8.4, "5 eV": 3.4}, "plasmonic_quality_−ε1/ε2_at_633_nm": 0.28, "colour_CIELAB": {"L*": 74, "a*": 8, "b*": 4, "C*": 9}, "sunlight_absorbed_by_an_opaque_piece_percent": 50, "daylight_through_a_10_nm_film_percent": 36, "width_of_hyperbolic_range_eV": 0.0, "absorption_of_a_small_sphere_in_water_um2_per_um3": {"400 to 700 nm": 20, "700 to 1350 nm": 6.4}, "mean_interband_ε2_from_800_to_2500_nm": 18}, "ground_state": {"method": "r²SCAN+rVV10", "program": "dft", "energy_above_hull_meV_per_atom": 17, "magnetic_order": "none"}, "notes_on_the_results": {"notes": ["The free electrons' plasma energy is 3.37 eV (3.5 across c and 3.1 along c). The plasmon is given for light polarised across c, where the crystal conducts best. That polarisation's ε₁ first rises through zero at 0.72 eV, but with an ε₂ of 21 that is too damped to count as a plasmon. The lowest zero that is sharp, or has little loss, is the plasmon at 11.83 eV. By axis, the lowest plasmons are: none under 8 eV (a zero at 0.72 eV is too damped) across c and 5.25 eV (a zero at 0.76 eV is too damped) along c.", "Up to 8 eV, the mean ε₂ of the transitions between bands has 5 peaks, of which the lowest in energy and the most prominent are 20 at 0.8 eV, 22 at 1.8 eV, 6.5 at 4.3 eV and 5.2 at 7.2 eV. For light polarised across c, the ε₂ of the transitions between bands is already over 1 at 0.3 eV, the lowest energy that is looked at, so no onset is given. A clear window, in which it stays under 1 just above the plasmon, is looked for only where the plasmon lies under 5 eV.", "At 633 nm, depending on the polarisation, it reflects 59% across c and 51% along c, a contrast of 8 points.", "Between 0.5 and 5 eV, a small sphere of it in water absorbs with its most prominent peak at 3.71 eV, where its cross-section for each volume is 73 μm² per μm³ and ε is −2.3 + 3.7i for the polarisation that absorbs most. The sphere's plasmon needs ε₁ near −3.5 and a small ε₂.", "From 2.56 eV to 4.34 eV, ε₁ is negative for one polarisation and positive for another, and that is the widest of several such stretches. But to count as hyperbolic it has to be larger in size than ε₂ in both, and no such range is 0.05 eV wide. Within that stretch it comes nearest at 3.08 eV, where ε is −6.1 + 8.2i across c and 5.4 + 7.2i along c.", "The remaining notes are on the crystal's structure and ground state.", "The crystal's relaxation moved far from the starting structure.", "The crystal's strongest bonds, judged by their lengths, formed layers before its relaxation, and now form a three-dimensional network."]}, "run_times": {"this_property": ["r²SCAN+rVV10 single point with independent-particle optics (6 atoms, 384 k-points, 63 empty bands, k·p interpolation between the k-points): 8.9 min on 4 vCPUs (AMD EPYC)."]}}